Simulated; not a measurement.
{"material": "amorphous C₅₅Si₂₀N₁₈H₇ at 2.419 g/cm³", "family": "covalent amorphous films", "design": {"base": "C", "second": "Si", "second_percent": 20, "third": "N", "third_percent": 18, "fourth": "H", "fourth_percent": 7, "packing": 80}, "nominal_atomic_percent": {"C": 55.0, "H": 7.0, "N": 18.0, "Si": 20.0}, "method": "One cell of this glass, which learned potentials quenched from the melt and DFT then relaxed. One cell's values scatter about the glass's. Springs hindered gas molecules from forming while it was hot, and where there is Si they also hinder any O from bonding to C or H. The density is an input. So fast a quench leaves far more dangling bonds than a real film has, and the composition may really crystallise or unmix. VASP then calculated the cells in r²SCAN+rVV10 at one k-point, without spin. A cell counts as relaxed if no force is over 0.15 eV/Å. A learned potential proposes how the ions follow a strain or a field, and directions in which it slides are pinned. That can leave one cell's modulus a fifth too high. The moduli are Voigt's averages, an upper bound. Neighbours are counted within 0.4 Å of the sum of their covalent radii but not across four-membered rings, and their means are over the atoms other than hydrogen. The mean bond length averages each kind of bond's median, and leaves out bonds to hydrogen. The formation energy is from the elements' crystals and molecules, whose runs had their own cutoff and k-meshes, with no correction. The electrons' responses are plain r²SCAN's. The spectrum is of independent electrons on a finer mesh, with the empty bands raised by HSE06's shift. The index is at 633 nm, from ε∞ in a finite field, with that spectrum's dispersion. A defect's absorption can pull a cell's index below √ε∞.", "check_against_measurements": {"summary": "Against measurements on deposited films, at their measured densities, this method's mean error, and its root-mean-square error in a change, were: Young's modulus 15% high and 31% (9 cases, and 4 with no value); index 31% high and 76% (10 cases, and 7 with no value); dielectric constant κ 4% low and 23% (13 cases, and 1 with no value). Over amorphous materials of all sorts, they were 1% high and 2% for 50 bond lengths, and 1% high and 13% for 53 coordination numbers. The index did no better than predicting no change. No formation energy or thermal conductivity was compared.", "properties": {"Young's modulus": {"bar": "missed, with an error in a change of 31%, against a bar of 22% and 143% for predicting no change", "least_change_taken_as_resolved": "37%"}, "dielectric constant κ": {"bar": "missed, with an error in a change of 23%, against a bar of 15% and 40% for predicting no change", "least_change_taken_as_resolved": "27%"}, "mean bond length": {"bar": "missed, with an error in a change of 2.7% among films, against a bar of 2% and 22% for predicting no change", "least_change_taken_as_resolved": "4%"}, "mean coordination number": {"bar": "missed, with an error in a change of 13% (15% among films), against a bar of 10% and 69% for predicting no change", "least_change_taken_as_resolved": "17%"}}, "failed": {"refractive index": "an error in a change of 76%, against a bar of 3.5% and 18% for predicting no change"}}, "atoms_in_the_cell": {"C": 58, "H": 7, "N": 19, "Si": 21}, "density_g_per_cm3": 2.419, "youngs_modulus_gpa": 225.638, "mean_coordination": 3.357, "mean_bond_length_angstrom": 1.646, "formation_energy_ev_per_atom": 0.07, "pressure_gpa": -3.079, "bulk_modulus_gpa": 148.067, "shear_modulus_gpa": 90.544, "electronic_dielectric_constant": 7.721, "hse06_gap_between_levels_at_gamma_ev": 1.096, "failures": [], "structure_from_the_learned_potential": {"cubic_cell_side_angstrom": 10.23, "positions_angstrom": {"C": [[0.156, 0.848, 4.046], [1.322, 7.935, 9.293], [3.139, 9.099, 8.018], [1.419, 1.243, 3.499], [6.988, 0.807, 8.165], [4.412, 0.137, 5.387], [2.755, 7.689, 1.523], [3.145, 7.669, 2.902], [8.174, 6.819, 8.247], [3.362, 1.412, 7.821], [9.903, 9.708, 3.942], [2.643, 1.639, 4.007], [4.863, 8.022, 4.707], [6.018, 10.154, 3.146], [1.898, 5.423, 1.824], [7.141, 8.153, 5.574], [4.979, 10.098, 6.735], [1.879, 6.66, 1.102], [0.989, 7.353, 7.113], [4.242, 8.456, 3.393], [7.219, 6.177, 7.277], [9.408, 5.979, 8.238], [7.098, 6.715, 5.803], [5.887, 10.226, 4.648], [3.33, 1.193, 5.264], [2.566, 8.578, 9.268], [7.162, 0.455, 2.437], [4.179, 8.919, 5.829], [2.267, 6.562, 5.199], [2.64, 6.599, 3.807], [9.85, 9.143, 5.2], [3.038, 8.537, 6.693], [8.777, 4.192, 5.354], [6.779, 0.761, 5.544], [1.054, 4.998, 6.831], [6.383, 0.503, 6.8], [4.829, 9.48, 2.641], [2.107, 7.564, 6.266], [1.886, 5.283, 5.717], [2.329, 4.069, 5.21], [3.009, 2.874, 3.233], [4.145, 0.013, 7.969], [9.899, 9.944, 6.374], [1.064, 3.571, 7.107], [9.799, 1.14, 6.302], [9.834, 1.748, 5.044], [2.065, 3.036, 6.226], [2.437, 5.35, 3.113], [3.403, 8.486, 0.332], [2.682, 4.068, 3.839], [9.919, 9.384, 7.743], [0.499, 8.331, 8.08], [0.388, 6.108, 7.355], [9.353, 3.105, 4.694], [5.456, 5.264, 1.218], [5.607, 6.603, 1.283], [6.15, 8.742, 4.867], [2.882, 1.808, 6.398]], "H": [[7.871, 8.767, 6.069], [6.04, 7.102, 2.145], [7.658, 1.276, 5.215], [4.018, 2.226, 8.141], [9.707, 8.074, 5.291], [2.514, 1.431, 8.507], [9.386, 3.202, 3.606]], "N": [[7.543, 2.488, 0.214], [9.768, 1.426, 1.454], [9.861, 1.606, 9.125], [1.122, 6.819, 10.157], [9.611, 9.082, 2.667], [5.376, 2.673, 2.092], [8.765, 6.969, 0.663], [10.137, 4.156, 0.236], [6.256, 5.042, 3.956], [2.83, 1.067, 1.155], [8.881, 6.336, 3.387], [3.27, 3.661, 0.276], [8.545, 9.538, 0.028], [4.522, 6.062, 9.05], [6.16, 8.469, 9.443], [4.676, 5.25, 6.313], [8.342, 3.276, 7.916], [5.294, 0.746, 0.323], [5.699, 3.843, 8.726]], "Si": [[4.644, 4.572, 9.939], [4.926, 7.421, 10.018], [5.485, 5.378, 7.733], [5.692, 10.142, 9.125], [9.291, 2.563, 0.224], [8.866, 0.221, 8.848], [9.838, 5.827, 10.021], [7.908, 5.576, 4.477], [4.016, 10.074, 1.099], [8.437, 4.736, 7.108], [6.982, 2.668, 8.762], [5.418, 6.144, 5.161], [1.251, 1.671, 1.718], [6.463, 1.606, 1.267], [5.724, 4.242, 2.618], [3.69, 2.536, 1.536], [8.725, 0.025, 1.648], [1.553, 3.86, 0.881], [7.849, 7.984, 9.714], [9.114, 7.447, 2.294], [9.887, 2.45, 7.646]]}}, "structure_relaxed_by_dft": {"cubic_cell_side_angstrom": 10.23, "positions_angstrom": {"C": [[0.404, 0.851, 4.076], [1.318, 7.934, 9.288], [3.12, 9.103, 8.002], [1.591, 1.425, 3.47], [6.995, 0.781, 8.16], [4.442, 0.177, 5.355], [2.719, 7.727, 1.521], [3.059, 7.738, 2.907], [8.203, 6.837, 8.193], [3.36, 1.394, 7.817], [10.074, 9.729, 3.959], [2.817, 1.798, 3.969], [4.832, 8.03, 4.69], [6.032, 10.154, 3.157], [1.929, 5.457, 1.792], [7.138, 8.141, 5.517], [4.978, 10.077, 6.702], [1.871, 6.675, 1.09], [0.936, 7.357, 7.133], [4.189, 8.503, 3.392], [7.402, 6.196, 7.116], [9.383, 5.971, 8.316], [7.064, 6.72, 5.764], [5.906, 10.225, 4.638], [3.432, 1.29, 5.241], [2.56, 8.575, 9.254], [7.165, 0.404, 2.413], [4.161, 8.97, 5.823], [2.198, 6.609, 5.222], [2.544, 6.671, 3.815], [9.855, 9.161, 5.2], [2.985, 8.587, 6.677], [8.838, 4.143, 5.262], [6.83, 0.742, 5.536], [1.037, 5.011, 6.856], [6.423, 0.487, 6.788], [4.787, 9.529, 2.653], [2.042, 7.6, 6.279], [1.84, 5.336, 5.733], [2.296, 4.128, 5.192], [3.345, 3.094, 3.223], [4.147, 0.004, 7.946], [9.887, 9.942, 6.39], [1.09, 3.572, 7.113], [9.799, 1.125, 6.293], [10.001, 1.736, 5.033], [2.095, 3.071, 6.235], [2.373, 5.433, 3.134], [3.407, 8.472, 0.328], [2.622, 4.187, 3.848], [9.927, 9.408, 7.759], [0.472, 8.336, 8.1], [0.33, 6.09, 7.374], [9.505, 3.092, 4.631], [5.117, 5.2, 1.464], [5.474, 6.501, 1.463], [6.137, 8.723, 4.836], [2.934, 1.853, 6.387]], "H": [[7.888, 8.753, 5.997], [5.825, 6.983, 2.376], [7.728, 1.224, 5.195], [3.969, 2.206, 8.228], [9.643, 8.098, 5.242], [2.47, 1.355, 8.456], [9.528, 3.157, 3.537]], "N": [[7.59, 2.409, 0.178], [9.816, 1.451, 1.487], [9.91, 1.623, 9.134], [1.116, 6.807, 10.144], [9.734, 9.082, 2.667], [5.381, 2.597, 1.898], [8.733, 6.974, 0.673], [10.141, 4.159, 0.273], [6.144, 4.929, 4.019], [2.796, 1.063, 1.098], [8.778, 6.355, 3.387], [3.201, 3.614, 0.129], [8.591, 9.554, 0.055], [4.595, 6.053, 9.113], [6.181, 8.432, 9.501], [4.655, 5.271, 6.385], [8.35, 3.26, 7.876], [5.275, 0.68, 0.264], [5.74, 3.843, 8.802]], "Si": [[4.619, 4.566, 10.021], [4.97, 7.38, 10.136], [5.456, 5.305, 7.798], [5.685, 10.081, 9.091], [9.314, 2.561, 0.238], [8.878, 0.245, 8.862], [9.836, 5.84, 10.074], [7.811, 5.47, 4.381], [3.991, 10.072, 1.075], [8.49, 4.685, 7.017], [7.005, 2.636, 8.757], [5.381, 6.116, 5.168], [1.284, 1.73, 1.705], [6.465, 1.527, 1.179], [5.195, 4.014, 2.897], [3.703, 2.522, 1.413], [8.797, 0.033, 1.7], [1.584, 3.899, 0.849], [7.878, 8.011, 9.717], [9.107, 7.468, 2.311], [9.906, 2.426, 7.638]]}}, "run_times": ["melt and quenches on learned NEPs in LAMMPS, and an anneal on PET-MAD-S 1.6, 6 runs (104 to 108 atoms): 3,337 to 6,574 s each on 4 vCPUs (AMD EPYC, Intel Xeon).", "r²SCAN+rVV10 relaxation in VASP, 6 runs (104 to 108 atoms): 299 to 715 s each on 16 vCPUs (AMD EPYC, Intel Xeon).", "r²SCAN response to a field in VASP (105 atoms): 864 s on 16 vCPUs (Intel Xeon).", "r²SCAN+rVV10 force constants in VASP (105 atoms): 843 s on 16 vCPUs (AMD EPYC).", "r²SCAN+rVV10 elastic constants in VASP, 6 runs (104 to 108 atoms): 644 to 1,191 s each on 16 vCPUs (AMD EPYC, Intel Xeon).", "HSE06 levels in VASP, 4 runs (104 to 105 atoms): 76 to 740 s each on 16 vCPUs (AMD EPYC).", "r²SCAN optical spectrum in VASP, 4 runs (104 to 105 atoms): 217 to 491 s each on 16 vCPUs (AMD EPYC, Intel Xeon).", "r²SCAN response to a field in VASP, with no result, 3 runs: 33 to 3,269 s each on 16 vCPUs (AMD EPYC, Intel Xeon)."]}